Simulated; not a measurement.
{"formula": "CoRhAs", "space_group": "Pnma", "property": "plasma frequency and Fermi velocity", "method": {"name": "r²SCAN", "program": "The DFT code and BoltzTraP2 26.3.1", "known_error": "In our tests on 28 metals, its plasma frequencies missed the measured ones by 13% in the median and were mostly too high, most of all in the magnets Fe and FeSn, at 1.7 and 2.6 times the measured."}, "notes": ["BoltzTraP2 interpolated the bands from 10976 irreducible k-points. The sums over the Fermi surface are at 300 K, without spin–orbit coupling. The plasma frequency is Drude's, unscreened. All electrons are taken to have one mean free path λ, which isn't calculated. Correlations that make electrons heavier are left out.", "These are the figures of the magnetic order that is given, and can change much with that order.", "The remaining notes are on the crystal's structure and ground state.", "A real form can lie above another if it is made at high pressure or temperature. DFT can also misrank two forms, as r²SCAN puts rutile above anatase, and hcp Co above bcc.", "r²SCAN puts the magnetic metals Cr, Fe and Co too low in energy beside many of their compounds, so one that has been made can seem unstable, most of all where that element is among its competing phases.", "r²SCAN can give a metal moments that are too large, or that the real one lacks, and can choose the wrong order."], "caution": "The crystal's structure or ground state is in some doubt; see the notes after the results.", "values": {"plasma_frequency_eV": 2.72, "rms_fermi_velocity_1e5_m_per_s": 2.65, "resistivity_times_mean_free_path_1e-16_ohm_m2": 21.4, "lowest_plasma_frequency_eV": 2.6, "highest_plasma_frequency_eV": 2.78, "resistivity_times_mean_free_path_along_best_axis_1e-16_ohm_m2": 19.9, "resistivity_times_mean_free_path_along_worst_axis_1e-16_ohm_m2": 25.1, "spin_polarisation_of_current_percent": 33}, "structure": {"cell": {"a": 5.992, "b": 3.74, "c": 6.924}, "sites": [["Co", "4c", 0.1396, 0.25, 0.0605], ["Rh", "4c", 0.036, 0.25, 0.6674], ["As", "4c", 0.2634, 0.25, 0.3731]], "relaxed_in": "r²SCAN", "starting_structure": "a measured one from the Crystallography Open Database"}, "ground_state": {"method": "r²SCAN", "program": "dft", "energy_above_hull_meV_per_atom": 115, "magnetic_order": "ferromagnetic"}, "notes_on_the_results": {"notes": ["The plasma frequency is 2.78 eV along b, 2.77 along c and 2.60 along a, with a root mean square of 2.72.", "The resistivity times λ is 19.9 × 10⁻¹⁶ Ω m² along c, 20.0 along b and 25.1 along a, with a harmonic mean of 21.4.", "The mean plasma frequency is 2.22 eV for the majority spin and 1.57 eV for the minority spin, which add in squares. In these sums the two spins have 0.13 and 0.39 states per eV and atom, with root-mean-square velocities of 4.29 and 1.78 × 10⁵ m/s. With one relaxation time, the current's spin polarisation is 33%, in favour of the majority spin.", "The remaining notes are on the crystal's structure and ground state.", "Another structure of this formula, one built by analogy with a form of NiRhAs, in space group P4/nmm, lies 6 meV per atom below the crystal."]}, "run_times": {"this_property": ["r²SCAN single point with band energies, 41 runs (12 atoms, 768 k-points, spin-polarised): from 27 s (bands at 320 k-points) to 60 s (bands at 495 k-points) on 16 vCPUs (AMD EPYC), summing to 30 min.", "BoltzTraP2, band interpolation and Boltzmann transport, 4 runs (12 atoms, 12 bands): from 3 s (90 irreducible k-points) to 17 s (1,533 irreducible k-points) on 4 vCPUs (AMD EPYC), summing to 30 s.", "BoltzTraP2, band interpolation and Boltzmann transport, 2 runs (12 atoms, 12 bands): 69 s (3,960 irreducible k-points) and 6.2 min (10,976 irreducible k-points) on 32 vCPUs.", "Together these used 12 vCPU-hours."]}}